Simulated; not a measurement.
{"formula": "ScSbSe3", "space_group": "R3m", "property": "point defect", "of": {"defect": "Sc on Sb's site"}, "method": {"name": "r²SCAN+rVV10 supercell at one k-point, searched from several starting structures in PBEsol, corrected for its size, and set against HSE06's band edges", "program": "VASP 6.6.1, with our DFT code for the band edges and the permittivity, and pydefect 0.10.1 for the correction"}, "notes": ["Charges from +2 to −2 were calculated, in a supercell of 50 atoms whose images lie 10.4 Å apart. There, at one mean-value k-point, away from Γ, VASP relaxed 15 defect structures with PBEsol, and then, with r²SCAN+rVV10, the best at each charge that the defect held. A relaxation stops, often at its first step in the second functional, once it is predicted to gain under 4 meV more in the first or 8 meV in the second, and that gain is counted. One that runs out of steps may have up to 50 meV left. The size correction (after Kumagai and Oba) uses a static permittivity of 12 to 53 by axis.", "Where Sc has a partly filled d or f shell, its levels are less sure, since r²SCAN misplaces such a shell.", "An electron that might trap itself beside it wasn't sought. Only the nearest neighbours are listed, so longer bonds may be left out.", "The remaining notes are on the crystal's structure and ground state.", "Without spin–orbit coupling, a narrow gap in r²SCAN+rVV10 of a compound of Sb, Te, Hg or Tl can be too wide as well as too narrow.", "With spin–orbit coupling a gap in r²SCAN+rVV10 is usually too narrow, so it needn't be nearer the real one than the gap without."], "caution": "Some of these results are doubtful; see the notes after them.", "values": {"host_band_gap_eV": 1.24, "stable_charges": [0], "transition_levels": [], "formation_energy_with_fermi_level_at_valence_band_top_eV": {"0": 0.05}, "formation_energy_with_fermi_level_in_mid_gap_eV": 0.05, "growth_for_these_energies": {"favours_the_defect": "most", "chemical_potentials_from_elements_at_0_K_eV": {"Sc": -4.22, "Sb": 0.0}, "in_equilibrium_with": ["the phases into which the crystal would decompose, in its place", "solid Sb₂Se₃ from the Materials Project", "solid Sc₂Se₃ from the Materials Project"]}}, "structure": {"cell": {"a": 3.935, "c": 28.501}, "sites": [["Sc", "3a", 0, 0, 0], ["Sb", "3a", 0, 0, 0.2031], ["Se", "3a", 0, 0, 0.38], ["Se", "3a", 0, 0, 0.6077], ["Se", "3a", 0, 0, 0.8157]], "relaxed_in": "r²SCAN+rVV10", "starting_structure": "a calculated one, made by putting other elements into a structure from the Materials Project or the Crystallography Open Database and relaxing it with the learned potential PET-OMat"}, "ground_state": {"method": "r²SCAN+rVV10", "program": "our DFT code", "energy_above_hull_meV_per_atom": 41, "magnetic_order": "none"}, "notes_on_the_results": {"notes": ["Aligned by the mean electrostatic potential, HSE06's valence-band top lies 0.09 eV below r²SCAN+rVV10's, and its conduction-band bottom 0.05 eV above r²SCAN+rVV10's, whose gap is 1.10 eV with the supercell's settings. These values leave out spin–orbit coupling, which narrows the ground state's gap by 0.26 eV. Unless it is said below, a deep level stays put while those edges move, so its depth changes by that edge's shift.", "The defect is neutral at every Fermi level, with no level in the gap.", "At a charge of 0, it has 6 Se at 2.74 to 2.79 Å, where Sb had 6 Se at 2.75 to 3.05 Å, and lies 0.4 Å off the site.", "These energies put the crystal 41 meV per atom above its competing phases of other formulas, so it is taken as level with them, which narrows the chemical potentials' range or fixes them.", "The remaining notes are on the crystal's structure and ground state.", "Another structure of this formula, one from Alexandria in space group P2_1/m, lies 14 meV per atom below the crystal."], "on_the_method": {"known_error": "This sort of defect wasn't checked systematically, but donors' levels deeper than 0.1 eV were 0.4 eV from measured ones on average, and anion vacancies' 0.6 eV; formation energies were 0.5 eV off for Schottky and Frenkel pairs, nearly all in halides, and a like calculation of neutral oxygen vacancies was 0.8 eV off."}}, "run_times": {"this_property": ["Our DFT code, r²SCAN single point, 2 runs (5 atoms): 6 s (100 k-points) and 7 s (392 k-points) on 4 vCPUs (AMD EPYC).", "Our DFT code, r²SCAN single point with band energies, 4 runs (5 atoms, 100 k-points): from 7 s (bands at 60 k-points) to 9 s (bands at 19 k-points) on 4 vCPUs (AMD EPYC), summing to 31 s.", "Our DFT code, HSE06 single point with band energies (5 atoms, 121 k-points, bands at 3 k-points): 56 s on 16 vCPUs (AMD EPYC).", "Our DFT code, r²SCAN single point with band energies (5 atoms, 169 k-points, bands at 4 k-points): 7 s on 4 vCPUs (AMD EPYC).", "Our DFT code, r²SCAN DFPT Γ-point phonons, permittivity and Born charges with their ground state (5 atoms, 242 k-points, further k-points of its own for the field's response): 38 s on 16 vCPUs (AMD EPYC).", "pydefect, finite-size charge corrections, 12 runs: 2 to 4 s each on 4 vCPUs (Intel Xeon), summing to 29 s.", "Its runs, timed or not, include those on the perfect crystal, and any on an element, but not those behind its hull of competing phases."]}}